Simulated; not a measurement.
{"material": "amorphous SiO₂/largely crystalline HfO₂ with an oxide layer of 50% Ge and 50% Sr, at 3.6×10¹⁴ cations/cm²", "family": "thinner and thicker dipole layers between amorphous silica and largely crystalline hafnia", "design": {"dopant": "Sr", "codopant": "Ge", "share": 50, "cations": 4}, "added_cations_1e14_per_cm2": {"Ge": 1.81, "Sr": 1.81}, "method": "Learned potentials made this structure. NEP89 quenched the two films, and PET-MAD relaxed them, and then, with every mass set to 25 u, melted the middle of the stack at 5000 K, held it at 3200 K for 4.5 ps, cooled it to 1400 K in 9 ps and then to 100 K, and relaxed it. r²SCAN at 500 eV (PAW, Γ point, dipole correction) then relaxed it for up to 12 steps, towards 0.12 eV/Å. Atoms tagged 0 stayed where the potentials put them, and those tagged 2 moved as one body. The undoped stacks' and crystalline oxides' values were calculated beforehand in the DFT code, with the same PAW files. A threshold shift is the vacuum step of a blank, which is the same stack with a layer of HfO₂, less this stack's. The blank's layer has as many cations as this one. What HSE06 adds to the blank is taken from a blank with eight. No cell was tested for whether bonds still join the silica to the hafnia.", "check_against_measurements": "At this dose the method failed its check. With La, Al and Y, mean shifts from the blank were 0.165 V off, where predicting no shift gives 0.166, though the three came out in the measured order. From the stack with no layer, which wasn't the check's zero, they were 0.05 V off. The measured values were interpolated or scaled from other doses, and the other elements and quantities are unchecked at this one. No measured shift was compared for Ge. Measured with Sr alone, in other stacks: the most negative of five caps of unknown dose (Kirsch et al., Applied Physics Letters, 2008), whose shifts were 0.25 to 0.6 V in size (Sivasubramani et al., VLSI Symposium 2007).", "limits": "There is no silicon channel, gate metal or fixed charge, and the layer was put at the interface by hand. The potentials have no explicit long-range electrostatics. PET-MAD's energies favour large dipoles more than r²SCAN's do, so it probably exaggerates differences between layers. The slab's free faces can set its gap. The melt's height is fixed by an assumed volume for each oxide, which the added thickness mostly repeats.", "note": "This is one small glass. Its step scatters from glass to glass by 0.6 to 1.2 V, depending on the layer, so only the mean of many is a prediction. A state's shares are as the DFT code divides it among the atoms, and another division would give other shares.", "zero_of_the_shifts": "The blank only adds HfO₂ to HfO₂, which should shift nothing, yet its vacuum step lies 0.21 ± 0.05 V from that of the stack with no layer, for an unknown cause. So the zero of these shifts is unsure by about that much, and those from the blank were mostly more negative than the measured ones.", "threshold_shift_of_all_cells_V": {"mean": -0.44, "standard_error": 0.072, "cells": 128, "mean_from_the_stack_with_no_layer": -0.226}, "r2SCAN": {"vacuum_step_hafnia_less_silica_eV": -0.797, "slab_gap_eV": 4.135, "highest_filled_state_shares": {"Si": 0.0, "O": 0.95, "Hf": 0.05, "Sr": 0.0, "Ge": 0.0}, "lowest_empty_state_shares": {"Si": 0.11, "O": 0.61, "Hf": 0.14, "Sr": 0.05, "Ge": 0.1}, "threshold_shift_V": -0.748, "largest_force_left_eV_per_angstrom": 1.141, "dopants": {"Ge": {"effective_coordination_number": 3.94, "oxygen_bond_angstrom": 1.736, "share_of_its_oxygens_on_Si": 0.57, "share_of_its_oxygens_on_Hf": 0.43}, "Sr": {"effective_coordination_number": 5.77, "oxygen_bond_angstrom": 2.559, "share_of_its_oxygens_on_Si": 0.23, "share_of_its_oxygens_on_Hf": 0.77}}, "Si_O_Si_bridges": 45, "oxygens_on_one_Si": 7, "O_O_bonds": 0}, "structure_from_the_learned_potentials": {"cell_angstrom": [10.5, 10.5, 28.0], "elements": "Si O Si Si Si O O O O Si O O Si O O O O O Si O O Si O O Si Si O Si O Si O O O O Si O O Si O Si O O O Si Si O Si Si Si O Si O O O Si O O O O O O O O Si O O O O O Si O O O Hf Hf Hf Hf Hf Hf O Hf O Hf O O O O O Hf Hf O O O O Hf O O O Hf O O O O O Hf O O O O Hf Hf Hf Hf O O O O O O O O Hf O Hf O O O Hf O O O O Hf O O O O Hf O Hf O O Hf O O Sr O O Ge O O O Ge Sr", "tags": "1111011000111011111000110010011000100100011110010011110001100100001101111212212111112121222112222111121212112122121122111121122111221122222212221111111111", "positions_angstrom": [[9.326, 7.39, 12.338], [8.139, 1.737, 12.325], [5.499, 7.061, 10.932], [2.474, 7.656, 9.576], [8.864, 7.868, 6.516], [2.53, 0.602, 12.031], [2.52, 5.793, 12.926], [5.533, 2.681, 6.853], [7.373, 4.471, 6.213], [2.384, 2.802, 9.069], [0.351, 7.426, 12.906], [9.282, 3.516, 10.438], [5.678, 2.992, 11.8], [10.433, 10.126, 8.744], [2.651, 9.208, 10.02], [8.824, 1.088, 9.992], [9.065, 7.928, 10.794], [3.368, 1.7, 9.694], [8.053, 7.393, 9.588], [9.747, 3.645, 5.564], [7.304, 3.575, 8.657], [9.928, 2.061, 5.944], [6.902, 4.052, 11.655], [8.985, 5.783, 12.433], [4.35, 5.27, 8.973], [6.373, 3.944, 7.364], [1.74, 6.862, 10.771], [0.784, 9.171, 7.732], [3.167, 4.187, 8.854], [3.24, 4.326, 13.081], [2.133, 3.096, 13.016], [6.188, 0.344, 5.834], [8.029, 0.079, 7.68], [1.421, 7.861, 8.418], [1.679, 2.009, 11.821], [2.064, 2.247, 7.606], [4.922, 0.519, 8.187], [7.291, 1.466, 13.687], [10.311, 8.581, 6.595], [8.949, 4.845, 6.346], [3.718, 6.763, 9.053], [2.474, 8.692, 12.67], [6.295, 6.786, 12.397], [8.596, 4.371, 9.241], [4.779, 0.984, 9.767], [1.906, 10.106, 7.049], [2.13, 1.106, 6.472], [9.242, 2.058, 11.215], [5.07, 1.144, 6.687], [5.334, 5.141, 7.705], [3.354, 9.57, 11.44], [4.345, 8.017, 11.459], [4.735, 10.364, 10.938], [8.116, 5.798, 9.814], [7.746, 10.481, 6.074], [3.649, 1.097, 5.889], [9.071, 6.394, 5.841], [5.233, 5.548, 10.339], [5.764, 2.114, 10.434], [9.815, 1.931, 7.574], [0.899, 1.515, 5.474], [6.751, 10.44, 13.84], [9.45, 4.824, 7.903], [9.256, 0.728, 8.512], [8.181, 7.773, 8.001], [7.981, 8.925, 5.634], [4.263, 3.793, 11.925], [0.1, 1.674, 12.029], [8.751, 1.072, 5.357], [1.863, 7.167, 12.346], [6.551, 7.857, 9.988], [1.451, 2.871, 10.39], [1.663, 3.779, 18.87], [6.928, 9.063, 22.214], [4.949, 7.617, 16.649], [8.678, 6.478, 21.115], [5.176, 1.227, 21.112], [3.457, 4.895, 18.493], [5.176, 6.476, 21.116], [5.866, 2.948, 15.8], [6.793, 5.071, 18.532], [8.695, 9.042, 18.094], [8.684, 2.051, 16.898], [5.897, 5.653, 16.606], [1.675, 10.358, 22.583], [3.245, 8.783, 16.885], [10.431, 5.07, 20.636], [1.666, 6.224, 19.045], [10.428, 9.065, 22.215], [1.676, 6.477, 21.119], [10.424, 10.319, 20.631], [1.663, 8.961, 18.888], [7.087, 5.085, 14.357], [3.425, 10.314, 20.628], [10.428, 3.813, 22.217], [6.928, 2.34, 20.825], [1.675, 2.663, 22.64], [5.127, 6.278, 18.999], [1.71, 7.502, 17.451], [0.552, 8.914, 16.54], [8.628, 5.994, 18.924], [8.678, 7.914, 22.642], [5.904, 2.273, 13.242], [5.176, 10.355, 22.585], [7.056, 10.104, 18.524], [10.428, 7.596, 20.824], [5.074, 0.893, 19.022], [3.318, 6.278, 16.986], [8.675, 10.356, 22.589], [3.446, 10.061, 18.506], [8.678, 1.228, 21.114], [3.428, 9.063, 22.213], [10.451, 10.073, 18.342], [1.677, 7.917, 22.643], [6.84, 0.963, 17.115], [4.578, 8.226, 14.719], [6.929, 10.313, 20.629], [3.426, 7.589, 20.827], [6.827, 8.162, 15.841], [0.228, 6.194, 16.931], [4.128, 4.608, 14.415], [4.998, 2.162, 17.368], [10.427, 2.347, 20.822], [1.608, 2.356, 17.48], [8.78, 1.007, 18.89], [6.928, 7.59, 20.826], [8.674, 5.105, 22.586], [6.421, 8.541, 13.976], [8.221, 1.922, 14.932], [3.343, 0.906, 16.929], [5.177, 2.663, 22.639], [3.423, 5.062, 20.633], [10.432, 4.981, 18.451], [5.208, 3.693, 18.677], [6.925, 5.064, 20.631], [3.426, 2.34, 20.825], [5.175, 5.104, 22.589], [3.426, 3.812, 22.216], [8.679, 2.664, 22.642], [1.674, 1.229, 21.111], [3.312, 3.412, 17.019], [5.177, 7.914, 22.639], [6.927, 3.811, 22.214], [1.677, 5.106, 22.596], [1.713, 0.993, 18.962], [2.429, 9.868, 14.9], [5.37, 8.978, 18.163], [10.358, 3.418, 17.133], [5.665, 4.536, 15.244], [7.861, 3.633, 17.745], [0.054, 0.973, 16.867], [8.424, 8.117, 13.468], [7.34, 5.346, 12.668], [9.122, 7.635, 15.959]]}, "structure_after_r2SCAN": {"cell_angstrom": [10.5, 10.5, 28.0], "elements": "Si O Si Si Si O O O O Si O O Si O O O O O Si O O Si O O Si Si O Si O Si O O O O Si O O Si O Si O O O Si Si O Si Si Si O Si O O O Si O O O O O O O O Si O O O O O Si O O O Hf Hf Hf Hf Hf Hf O Hf O Hf O O O O O Hf Hf O O O O Hf O O O Hf O O O O O Hf O O O O Hf Hf Hf Hf O O O O O O O O Hf O Hf O O O Hf O O O O Hf O O O O Hf O Hf O O Hf O O Sr O O Ge O O O Ge Sr", "tags": "1111011000111011111000110010011000100100011110010011110001100100001101111212212111112121222112222111121212112122121122111121122111221122222212221111111111", "positions_angstrom": [[9.261, 7.327, 12.412], [7.978, 1.615, 12.214], [5.508, 7.058, 10.936], [2.467, 7.635, 9.57], [8.864, 7.868, 6.516], [2.383, 0.538, 11.931], [2.421, 5.722, 12.879], [5.533, 2.681, 6.853], [7.373, 4.471, 6.213], [2.384, 2.802, 9.069], [0.317, 7.446, 12.935], [9.233, 3.504, 10.451], [5.595, 2.973, 11.697], [10.433, 10.126, 8.744], [2.686, 9.165, 10.015], [8.78, 1.072, 9.965], [9.011, 7.908, 10.87], [3.344, 1.698, 9.704], [8.045, 7.398, 9.601], [9.747, 3.645, 5.564], [7.304, 3.575, 8.657], [9.928, 2.061, 5.944], [6.861, 3.975, 11.577], [9.0, 5.706, 12.445], [4.35, 5.27, 8.973], [6.373, 3.944, 7.364], [1.713, 6.844, 10.756], [0.784, 9.171, 7.732], [3.167, 4.187, 8.854], [3.158, 4.261, 12.968], [2.063, 3.046, 12.908], [6.188, 0.344, 5.834], [8.029, 0.079, 7.68], [1.421, 7.861, 8.418], [1.573, 1.954, 11.755], [2.064, 2.247, 7.606], [4.922, 0.519, 8.187], [7.028, 1.198, 13.466], [10.311, 8.581, 6.595], [8.949, 4.845, 6.346], [3.718, 6.763, 9.053], [2.43, 8.654, 12.652], [6.342, 6.69, 12.347], [8.589, 4.372, 9.24], [4.741, 0.957, 9.756], [1.906, 10.106, 7.049], [2.13, 1.106, 6.472], [9.138, 2.033, 11.198], [5.07, 1.144, 6.687], [5.334, 5.141, 7.705], [3.308, 9.573, 11.461], [4.399, 8.034, 11.519], [4.673, 10.393, 10.966], [8.113, 5.799, 9.818], [7.746, 10.481, 6.074], [3.649, 1.097, 5.889], [9.071, 6.394, 5.841], [5.236, 5.554, 10.324], [5.741, 2.103, 10.341], [9.815, 1.931, 7.574], [0.899, 1.515, 5.474], [6.366, 10.217, 13.459], [9.45, 4.824, 7.903], [9.256, 0.728, 8.512], [8.181, 7.773, 8.001], [7.981, 8.925, 5.634], [4.186, 3.786, 11.79], [-0.011, 1.665, 12.029], [8.751, 1.072, 5.357], [1.827, 7.136, 12.332], [6.538, 7.858, 9.971], [1.363, 2.806, 10.318], [1.152, 3.122, 18.543], [6.419, 8.416, 21.864], [4.431, 7.128, 16.324], [8.169, 5.831, 20.765], [4.666, 0.58, 20.762], [2.972, 4.294, 18.18], [4.666, 5.829, 20.766], [5.734, 2.708, 15.794], [6.35, 4.447, 18.249], [8.16, 8.378, 18.048], [8.323, 1.473, 16.725], [5.802, 5.402, 16.386], [1.165, 9.71, 22.233], [2.636, 8.211, 16.369], [9.922, 4.423, 20.286], [1.21, 5.575, 18.694], [9.918, 8.418, 21.864], [1.166, 5.83, 20.769], [9.914, 9.672, 20.28], [1.19, 8.289, 18.525], [7.077, 4.84, 14.27], [2.915, 9.667, 20.278], [9.918, 3.166, 21.866], [6.418, 1.693, 20.474], [1.165, 2.016, 22.29], [4.65, 5.602, 18.69], [1.198, 6.81, 17.097], [-0.176, 8.142, 16.355], [8.124, 5.529, 18.574], [8.169, 7.267, 22.292], [5.74, 2.207, 13.134], [4.666, 9.708, 22.235], [6.485, 9.454, 18.099], [9.918, 6.948, 20.474], [4.528, 0.331, 18.638], [2.922, 5.7, 16.686], [8.165, 9.709, 22.239], [2.894, 9.455, 18.131], [8.168, 0.58, 20.764], [2.918, 8.416, 21.863], [9.924, 9.381, 18.092], [1.167, 7.27, 22.293], [6.369, 0.485, 16.833], [4.548, 7.487, 14.389], [6.419, 9.666, 20.279], [2.916, 6.942, 20.477], [6.4, 8.258, 15.937], [-0.251, 5.432, 16.629], [4.076, 4.446, 14.284], [4.542, 1.591, 17.013], [9.917, 1.7, 20.472], [1.196, 1.729, 17.156], [8.309, 0.366, 18.54], [6.418, 6.943, 20.475], [8.164, 4.458, 22.236], [6.26, 8.316, 13.95], [7.919, 1.452, 14.758], [2.82, 0.338, 16.565], [4.667, 2.016, 22.289], [2.914, 4.415, 20.283], [9.833, 4.202, 18.1], [4.788, 3.074, 18.328], [6.415, 4.417, 20.281], [2.916, 1.693, 20.475], [4.665, 4.457, 22.238], [2.916, 3.164, 21.866], [8.169, 2.017, 22.292], [1.164, 0.582, 20.761], [2.864, 2.846, 16.691], [4.668, 7.267, 22.289], [6.418, 3.164, 21.864], [1.167, 4.459, 22.245], [1.198, 0.333, 18.632], [1.12, 9.486, 14.777], [4.7, 8.387, 17.95], [10.025, 2.731, 16.637], [5.606, 4.224, 15.058], [7.889, 3.14, 17.805], [-0.389, 0.255, 16.533], [8.323, 7.955, 13.581], [7.352, 5.234, 12.6], [8.324, 6.757, 16.203]]}, "run_times": ["melt and quench of 2 cells with the learned potential PET-MAD, 64 runs (154 atoms): 1,842 to 5,367 s each on 4 vCPUs (AMD EPYC, Intel Xeon).", "r²SCAN relaxation, 128 runs (154 atoms): 109 to 813 s each on 16 vCPUs (AMD EPYC, Intel Xeon).", "HSE06 single point, 4 runs (154 atoms): 447 to 645 s each on 16 vCPUs (AMD EPYC)."]}